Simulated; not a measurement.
{"series": "A molecule breaks one of a surface atom's bonds (the etchant: H₂O₂; the proton's relay: none; the surface: Si(110), with one H on each top Si atom; the site: 1; the atom's end groups at first: F; the kind of bond: one to the solid; the earlier steps' gas: HF)", "what_changes": "the number of earlier steps on that atom, and where an atom has unlike bonds the one that breaks", "about": "These values are gathered from the members' own records, and the series may have further members that aren't given here. A pair of members is compared in the methods that have both. The methods disagree on it if two put it in opposite orders, each by more than any stated margin, and it's otherwise too close to tell if one is within that margin. Signs are counted likewise. A percentage is null where the mean size is within the margin. Agreement between methods doesn't show that they're right.", "quantities": [{"quantity": "the reaction energy, in eV", "methods_and_checks": ["Plane-wave PAW DFT on slabs in VASP 6.6.1, with no zero-point terms. A learned potential proposed the structures, r²SCAN+rVV10 converged them, and any other method is a single point on those. Where 17 saddles from the same search were set against experiments, mostly for small molecules on silicon and metals, r²SCAN+rVV10's energy from the gas was off by 0.38 eV on average (70% of their mean size), and too low in 16. Against seven measured activation energies of eliminations from silanes, halodisilanes and germanes in the gas, r²SCAN+rVV10 with zero-point terms was off by 0.18 eV on average (8%), and missed our mark on the changes between like reactions (0.28 eV off, or about 100% of their mean size). On those molecules ωB97M-V (7%) and CCSD(T) (5%) met our marks. The highest step of one atom's removal didn't predict the measured activation energies of eight whole etches of Si and SiO₂, and missed our mark. Three of those, all by halogens or their atoms, had a stage for which no path to a stable product was found, and the other five were off by 0.8 eV on average (about 80%). These checks, and any counts of repeated searches, are from calculations in our DFT code, another code. The quickest 26 of 28 steps that were searched afresh in both codes had the same sort of outcome, though in one a search found only a part of the path. Their r²SCAN+rVV10 barriers and other energies differed by a mean 0.018 eV (under 2%), and by at most 0.05 eV but for two reaction energies (0.13 and 0.28 eV), whose searches probably found different products. The other 2 weren't compared. RPBE has no dispersion term, so can put a state that dispersion binds, as it does a large adsorbed molecule, far too high. The methods' agreement is therefore also counted without it."], "members": [{"member": "0, (*Si)(*SiH)₂SiF, bond to *Si (a back bond)", "note": "Its own record lists a doubt. A search for the etchant's first reaction there has a record of its own.", "r²SCAN+rVV10": -4.86, "HSE06-D3(BJ)": -4.62, "rev-vdW-DF2": -4.53, "RPBE": -3.88}, {"member": "0, (*Si)(*SiH)₂SiF, bond to *SiH (a chain bond)", "note": "Its own record lists a doubt. A search for the etchant's first reaction there has a record of its own.", "r²SCAN+rVV10": -4.27, "HSE06-D3(BJ)": -4.08, "rev-vdW-DF2": -3.91, "RPBE": -3.03}, {"member": "1, (*Si)(*SiH)SiF₂, bond to *Si (a back bond)", "note": "Its own record lists a doubt. A search for the etchant's first reaction there has a record of its own. Earlier steps pressed their atoms into a tight place, and the value includes the relief of any strain there.", "r²SCAN+rVV10": -5.91, "HSE06-D3(BJ)": -5.65, "rev-vdW-DF2": -5.53, "RPBE": -5.18}, {"member": "1, (*Si)(*SiH)SiF₂, bond to *SiH (a chain bond)", "note": "Its own record lists a doubt. A search for the etchant's first reaction there has a record of its own. Earlier steps pressed their atoms into a tight place, and the value includes the relief of any strain there. It's to the lowest product found. The first search's product gives -4.92 eV in r²SCAN+rVV10.", "r²SCAN+rVV10": -5.01, "HSE06-D3(BJ)": -4.76, "rev-vdW-DF2": -4.57, "RPBE": -3.55}, {"member": "2, (*Si)SiF₃, bond to *Si (a back bond)", "note": "Its own record lists a doubt. A search for the etchant's first reaction there has a record of its own. Earlier steps left its group in a pit, and the value includes the relief of any strain there.", "r²SCAN+rVV10": -6.4, "HSE06-D3(BJ)": -6.16, "rev-vdW-DF2": -6.04, "RPBE": -6.59}], "agreement": {"margin": 0.03, "all methods but RPBE": {"on_each_member's_sign": {"agree": 5, "disagree": 0}, "on_each_pair's_order": {"agree": 10, "disagree": 0}}, "all methods": {"on_each_member's_sign": {"agree": 5, "disagree": 0}, "on_each_pair's_order": {"agree": 9, "disagree": 1}}, "HSE06-D3(BJ) against r²SCAN+rVV10": {"on_each_member's_sign": {"agree": 5, "disagree": 0}, "on_each_pair's_order": {"agree": 10, "disagree": 0}, "mean_difference": 0.236, "mean_absolute_difference_as_percent_of_the_mean_size": 4.5, "mean_absolute_difference_in_changes_between_members_as_percent_of_their_mean_size": 2.8}, "rev-vdW-DF2 against r²SCAN+rVV10": {"on_each_member's_sign": {"agree": 5, "disagree": 0}, "on_each_pair's_order": {"agree": 10, "disagree": 0}, "mean_difference": 0.374, "mean_absolute_difference_as_percent_of_the_mean_size": 7.1, "mean_absolute_difference_in_changes_between_members_as_percent_of_their_mean_size": 4.5}, "RPBE against r²SCAN+rVV10": {"on_each_member's_sign": {"agree": 5, "disagree": 0}, "on_each_pair's_order": {"agree": 9, "disagree": 1}, "mean_difference": 0.844, "mean_absolute_difference_as_percent_of_the_mean_size": 17.4, "mean_absolute_difference_in_changes_between_members_as_percent_of_their_mean_size": 71.8}}}, {"quantity": "the adsorption energy, in eV", "methods_and_checks": ["Plane-wave PAW DFT on slabs in VASP 6.6.1, with no zero-point terms. A learned potential proposed the structures, r²SCAN+rVV10 converged them, and any other method is a single point on those. Where 17 saddles from the same search were set against experiments, mostly for small molecules on silicon and metals, r²SCAN+rVV10's energy from the gas was off by 0.38 eV on average (70% of their mean size), and too low in 16. Against seven measured activation energies of eliminations from silanes, halodisilanes and germanes in the gas, r²SCAN+rVV10 with zero-point terms was off by 0.18 eV on average (8%), and missed our mark on the changes between like reactions (0.28 eV off, or about 100% of their mean size). On those molecules ωB97M-V (7%) and CCSD(T) (5%) met our marks. The highest step of one atom's removal didn't predict the measured activation energies of eight whole etches of Si and SiO₂, and missed our mark. Three of those, all by halogens or their atoms, had a stage for which no path to a stable product was found, and the other five were off by 0.8 eV on average (about 80%). These checks, and any counts of repeated searches, are from calculations in our DFT code, another code. The quickest 26 of 28 steps that were searched afresh in both codes had the same sort of outcome, though in one a search found only a part of the path. Their r²SCAN+rVV10 barriers and other energies differed by a mean 0.018 eV (under 2%), and by at most 0.05 eV but for two reaction energies (0.13 and 0.28 eV), whose searches probably found different products. The other 2 weren't compared. RPBE has no dispersion term, so can put a state that dispersion binds, as it does a large adsorbed molecule, far too high. The methods' agreement is therefore also counted without it."], "members": [{"member": "0, (*Si)(*SiH)₂SiF, bond to *SiH (a chain bond)", "note": "Its own record lists a doubt. A search for the etchant's first reaction there has a record of its own.", "r²SCAN+rVV10": -0.31, "HSE06-D3(BJ)": -0.24, "rev-vdW-DF2": -0.26, "RPBE": 0.08}, {"member": "1, (*Si)(*SiH)SiF₂, bond to *Si (a back bond)", "note": "Its own record lists a doubt. A search for the etchant's first reaction there has a record of its own. Earlier steps pressed their atoms into a tight place, and the value includes the relief of any strain there.", "r²SCAN+rVV10": -0.36, "HSE06-D3(BJ)": -0.28, "rev-vdW-DF2": -0.31, "RPBE": 0.02}, {"member": "2, (*Si)SiF₃, bond to *Si (a back bond)", "note": "Its own record lists a doubt. A search for the etchant's first reaction there has a record of its own. Earlier steps left its group in a pit, and the value includes the relief of any strain there.", "r²SCAN+rVV10": -0.26, "HSE06-D3(BJ)": -0.2, "rev-vdW-DF2": -0.22, "RPBE": 0.06}], "agreement": {"margin": 0.03, "all methods but RPBE": {"on_each_member's_sign": {"agree": 3, "disagree": 0}, "on_each_pair's_order": {"agree": 3, "disagree": 0}}, "all methods": {"on_each_member's_sign": {"agree": 0, "disagree": 2, "too_close_to_tell": 1}, "on_each_pair's_order": {"agree": 2, "disagree": 0, "too_close_to_tell": 1}}, "HSE06-D3(BJ) against r²SCAN+rVV10": {"on_each_member's_sign": {"agree": 3, "disagree": 0}, "on_each_pair's_order": {"agree": 3, "disagree": 0}, "mean_difference": 0.07, "mean_absolute_difference_as_percent_of_the_mean_size": 22.6, "mean_absolute_difference_in_changes_between_members_as_percent_of_their_mean_size": 20.0}, "rev-vdW-DF2 against r²SCAN+rVV10": {"on_each_member's_sign": {"agree": 3, "disagree": 0}, "on_each_pair's_order": {"agree": 3, "disagree": 0}, "mean_difference": 0.0467, "mean_absolute_difference_as_percent_of_the_mean_size": 15.1, "mean_absolute_difference_in_changes_between_members_as_percent_of_their_mean_size": 10.0}, "RPBE against r²SCAN+rVV10": {"on_each_member's_sign": {"agree": 0, "disagree": 2, "too_close_to_tell": 1}, "on_each_pair's_order": {"agree": 2, "disagree": 0, "too_close_to_tell": 1}, "mean_difference": 0.363, "mean_absolute_difference_as_percent_of_the_mean_size": 117.2, "mean_absolute_difference_in_changes_between_members_as_percent_of_their_mean_size": 70.0}}}]}